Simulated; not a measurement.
{"formula": "La5Ti2O12", "space_group": "C2/m", "property": "Raman spectrum", "method": {"name": "harmonic modes at Γ, from force constants by displacements in r²SCAN", "program": "The DFT code, with our own scripts for the modes and their symmetries", "known_error": "In our tests on 8 metals, half of 23 measured Raman lines were met within 2.1%, but three were 13 to 15% off; none of those crystals had an imaginary mode at Γ."}, "notes": ["Only a few kinds of bond are examined in naming a mode's motion, so it may also stretch others.", "The lines' areas aren't calculated.", "Scattering by magnons is left out.", "The k-points can move a metal's low modes far: in our tests a denser mesh raised one by half in one metal, and made a large imaginary one real in another.", "Wavevectors q are in the reciprocal axes of the conventional cell.", "The remaining notes are on the crystal's structure and ground state.", "r²SCAN can give a metal moments that are too large, or that the real one lacks, and can choose the wrong order."], "caution": "Some of these results are doubtful; see the notes after them.", "values": {"lines_allowed_by_symmetry": 27, "strongest_line_cm-1": null, "strongest_line_percent_of_area": null, "strongest_line_efficiency_1e-9_per_cm_per_sr": null, "total_efficiency_1e-9_per_cm_per_sr": null, "lines": [{"frequency_cm-1": 22, "symmetry": "Bg", "kinetic_energy_and_motion": "Ti 87%; stretches Ti–O"}, {"frequency_cm-1": 109, "symmetry": "Ag", "kinetic_energy_and_motion": "La 98%"}, {"frequency_cm-1": 121, "symmetry": "Bg", "kinetic_energy_and_motion": "La 84%"}, {"frequency_cm-1": 129, "symmetry": "Ag", "kinetic_energy_and_motion": "La 95%"}, {"frequency_cm-1": 142, "symmetry": "Ag", "kinetic_energy_and_motion": "La 99%"}, {"frequency_cm-1": 153, "symmetry": "Bg", "kinetic_energy_and_motion": "La 77%, Ti 21%"}, {"frequency_cm-1": 164, "symmetry": "Ag", "kinetic_energy_and_motion": "La 98%"}, {"frequency_cm-1": 212, "symmetry": "Ag", "kinetic_energy_and_motion": "O 96%"}, {"frequency_cm-1": 221, "symmetry": "Bg", "kinetic_energy_and_motion": "O 89%"}, {"frequency_cm-1": 240, "symmetry": "Bg", "kinetic_energy_and_motion": "Ti 49%, O 25%, La 25%"}, {"frequency_cm-1": 267, "symmetry": "Bg", "kinetic_energy_and_motion": "O 84%"}, {"frequency_cm-1": 301, "symmetry": "Bg", "kinetic_energy_and_motion": "O 99%"}, {"frequency_cm-1": 305, "symmetry": "Ag", "kinetic_energy_and_motion": "O 98%"}, {"frequency_cm-1": 307, "symmetry": "Bg", "kinetic_energy_and_motion": "O 98%"}, {"frequency_cm-1": 328, "symmetry": "Ag", "kinetic_energy_and_motion": "O 74%, Ti 25%"}, {"frequency_cm-1": 334, "symmetry": "Bg", "kinetic_energy_and_motion": "O 98%"}, {"frequency_cm-1": 346, "symmetry": "Ag", "kinetic_energy_and_motion": "Ti 49%, O 49%"}, {"frequency_cm-1": 354, "symmetry": "Bg", "kinetic_energy_and_motion": "O 94%; stretches Ti–O"}, {"frequency_cm-1": 367, "symmetry": "Ag", "kinetic_energy_and_motion": "O 84%, Ti 16%"}, {"frequency_cm-1": 376, "symmetry": "Ag", "kinetic_energy_and_motion": "O 92%"}, {"frequency_cm-1": 423, "symmetry": "Bg", "kinetic_energy_and_motion": "O 97%"}, {"frequency_cm-1": 430, "symmetry": "Bg", "kinetic_energy_and_motion": "O 95%; stretches Ti–O"}, {"frequency_cm-1": 432, "symmetry": "Ag", "kinetic_energy_and_motion": "O 99%"}, {"frequency_cm-1": 453, "symmetry": "Ag", "kinetic_energy_and_motion": "O 99%"}, {"frequency_cm-1": 488, "symmetry": "Ag", "kinetic_energy_and_motion": "O 100%"}, {"frequency_cm-1": 560, "symmetry": "Ag", "kinetic_energy_and_motion": "O 99%; stretches Ti–O"}, {"frequency_cm-1": 636, "symmetry": "Ag", "kinetic_energy_and_motion": "O 100%; stretches Ti–O"}], "optical_modes_by_where_symmetry_allows_them": {"Raman": "15Ag + 12Bg", "infrared": "11Au + 16Bu"}}, "structure": {"cell": {"a": 12.854, "b": 6.072, "c": 7.732, "beta": 107.27}, "sites": [["La", "2a", 0, 0, 0], ["La", "4i", 0.3054, 0, 0.6607], ["La", "4i", 0.3105, 0, 0.1463], ["Ti", "4h", 0, 0.2366, 0.5], ["O", "4i", 0.0016, 0, 0.6699], ["O", "4i", 0.4983, 0, 0.6699], ["O", "8j", 0.1554, 0.2481, 0.0789], ["O", "8j", 0.1567, 0.2635, 0.5775]], "relaxed_in": "r²SCAN", "starting_structure": "a calculated one from the Alexandria database"}, "ground_state": {"method": "r²SCAN", "program": "dft", "energy_above_hull_meV_per_atom": 72, "magnetic_order": "ferromagnetic", "kind_of_order_is_decided_in_this_method": false}, "notes_on_the_results": {"notes": ["In frozen waves, with the same functional and other k-points, the mode nearest to the one at 22 cm⁻¹ lies at 4, so that frequency is doubtful.", "In r²SCAN the crystal has no gap, so any laser would be in resonance.", "An imaginary frequency means that in r²SCAN the crystal would distort along that vibration. Moving the atoms along the vibration at 77i cm⁻¹ would lower the space group to C2.", "An imaginary mode, Au at 77i cm⁻¹, isn't Raman-active, and so isn't among the lines.", "Its harmonic spectrum, by frozen waves, has a mode of 87i cm⁻¹ at the zone-boundary point q = (1, 0, 0), so the crystal may distort at 0 K, and all of this is for the undistorted structure. r²SCAN can invent an imaginary mode in a magnetic metal: in our test it gave a stable ferromagnet (hcp Co) a large one, in two programs.", "The remaining notes are on the crystal's structure and ground state.", "The magnetic order is undecided, since the lowest states are too close to rank with confidence.", "The crystal's carriers and moments are those of holes in its anions' p bands. A functional without exact exchange spreads such holes too far, and so can a hybrid on the same symmetric structure. A real crystal would probably trap them, on single anions or in bonds between two, and not be a magnetic metal."]}, "run_times": {"this_property": ["r²SCAN finite-difference Γ-point phonons with their ground state (19 atoms, 360 k-points, spin-polarised): 97 min on 16 vCPUs (Intel Xeon)."]}}